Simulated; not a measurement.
{"formula": "PbTaSbO6", "space_group": "P-31c", "property": "spin–orbit splittings at the band edges", "method": {"name": "r²SCAN with spin–orbit coupling", "program": "dft", "known_error": "In our tests on 11 semiconductors with no atom heavier than tellurium, r²SCAN's split-off energies were typically 5% under the measured ones (in Carrier and Wei, arXiv:cond-mat/0403409), while its gaps are usually too narrow, and its spin splittings have had only one test against measurement (Sakano et al., arXiv:1205.3005)."}, "notes": ["The bands, and so the gap, were made self-consistent with spin–orbit coupling, with no atom moved.", "The crystal has an inversion, which with time reversal keeps every level twofold, so no band's spins are split.", "The remaining notes are on the crystal's structure and ground state.", "The gap in r²SCAN is typically 20 to 30% too narrow, by our tests."], "values": {"r²SCAN_gap_without_the_coupling_eV": 2.19, "r²SCAN_gap_with_the_coupling_eV": 2.15, "valence_top_at": "Γ", "conduction_bottom_at": "Γ", "valence_spin_splitting_meV": 0, "valence_spin_splitting_coefficient_α_eV_Å": 0, "conduction_spin_splitting_meV": 0, "conduction_spin_splitting_coefficient_α_eV_Å": 0}, "structure": {"cell": {"a": 5.351, "c": 10.65}, "sites": [["Pb", "2b", 0, 0, 0], ["Ta", "2c", "1/3", "2/3", 0.25], ["Sb", "2d", "2/3", "1/3", 0.25], ["O", "12i", -0.0007, 0.3839, 0.147]], "relaxed_in": "r²SCAN", "starting_structure": "a calculated one from the Alexandria database"}, "ground_state": {"method": "r²SCAN", "program": "dft", "energy_above_hull_meV_per_atom": 51, "magnetic_order": "none"}, "notes_on_the_results": {"notes": ["Without the coupling, neither edge is a threefold level that lies clear of the other bands, so no split-off energy is given."]}, "run_times": {"this_property": ["r²SCAN+SOC single point with band energies (18 atoms, 48 k-points, with a search for the band edges over many further k-points): 22 s on 16 vCPUs (Intel Xeon)."]}}